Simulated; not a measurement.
{"formula": "CdZn4O5", "space_group": "I-4m2", "property": "point defect", "of": {"defect": "Li on Zn's site", "site": ["Zn", "4e", 0, 0, 0.2028]}, "method": {"name": "r²SCAN supercell at one k-point, searched from several starting structures in PBEsol, corrected for its size, and set against HSE06's band edges", "program": "VASP 6.6.1, with our DFT code for the band edges and the permittivity, and pydefect 0.10.1 for the correction", "known_error": "Twenty-four acceptors' levels were 0.26 eV from measured ones on average, and mostly too deep, and localised holes were up to 0.8 eV too deep; formation energies were 0.5 eV off for Schottky and Frenkel pairs, nearly all in halides, and a like calculation of neutral oxygen vacancies was 0.8 eV off."}, "notes": ["O₂ is taken as no richer than at 1000 K and 1 bar, and all else is at 0 K.", "Only the nearest neighbours are listed, so longer bonds may be left out.", "The remaining notes are on the crystal's structure and ground state.", "The gap of an oxide of Zn, Cd, In or tetravalent Sn in r²SCAN is often half the real one."], "caution": "Some of these results are doubtful; see the notes after them.", "values": {"host_band_gap_eV": 1.89, "stable_charges": [0, -1], "further_charges_may_be_stable": true, "transition_levels": [{"charges": "0/-1", "above_valence_band_eV": 0.33, "below_conduction_band_eV": 1.56}], "formation_energy_with_fermi_level_at_valence_band_top_eV": {"+1": 1.94, "0": 1.72, "-1": 2.04}, "formation_energy_with_fermi_level_in_mid_gap_eV": 1.1, "growth_for_these_energies": {"favours_the_defect": "most", "chemical_potentials_from_elements_at_0_K_eV": {"Li": -2.47, "Zn": -2.17}, "in_equilibrium_with": ["the phases into which the crystal would decompose, in its place", "O₂ gas at 1000 K and 1 bar", "solid ZnO from the Materials Project", "solid Li₁₀Zn₄O₉ from the Materials Project"]}, "unpaired_electrons": {"0": 1, "-1": 0}}, "structure": {"cell": {"a": 3.276, "c": 23.46}, "sites": [["Cd", "2a", 0, 0, 0], ["Zn", "4e", 0, 0, 0.2028], ["Zn", "4e", 0, 0, 0.3914], ["O", "2c", 0, 0.5, 0.25], ["O", "4f", 0, 0.5, 0.0615], ["O", "4f", 0, 0.5, 0.6557]], "relaxed_in": "r²SCAN", "starting_structure": "a calculated one, made by putting other elements into a structure from the Materials Project or the Crystallography Open Database and relaxing it with the learned potential PET-OMat"}, "ground_state": {"method": "r²SCAN", "program": "our DFT code", "energy_above_hull_meV_per_atom": 38, "magnetic_order": "none"}, "notes_on_the_results": {"notes": ["Charges from +1 to −1 were calculated, in a supercell of 90 atoms whose images lie 9.8 Å apart. There, at one mean-value k-point, away from Γ, VASP relaxed ten defect structures with PBEsol, and then, with r²SCAN, the best at each charge that the defect held. A relaxation stops, often at its first step in the second functional, once it is predicted to gain under 4 meV more in the first or 8 meV in the second, and that gain is counted. One that runs out of steps may have up to 50 meV left. The size correction (after Kumagai and Oba) uses a static permittivity of 10.1 to 10.4 by axis. Of two sites it is on the one that is lowest at a charge of −1, by 0.02 eV in PBEsol. Its other charges were started only there, and on another site its levels may differ.", "Aligned by the mean electrostatic potential, HSE06's valence-band top lies 0.86 eV below r²SCAN's, and its conduction-band bottom 0.31 eV above r²SCAN's, whose gap is 0.72 eV with the supercell's settings. Unless it is said below, a deep level stays put while those edges move, so its depth changes by that edge's shift.", "At the level (0/−1) the hole is localised on a single O (one with 1 Li and 3 Zn neighbours), though it is at the point of spreading. Its energy is taken from the orbital that it empties, in the distorted cell with that orbital filled, since r²SCAN would spread it out, and moves with the valence-band top from r²SCAN to HSE06. In our tests holes that spread this far over their neighbours came out 0.2 to 0.3 eV too deep in a cell of the usual size. So this acceptor may really be shallow. It isn't known whether the defect can turn positive, since no starting structure put a second hole into the first one's distortion.", "At a charge of −1, it has 4 O at 1.97 Å, where Zn had 4 O at 1.98 Å. At a charge of 0 the defect has the localised hole. 41% of its orbital is on one O, with 7% on another O and 6% on one Zn nearby. The first O's 3 bonds to Zn, of 1.93 Å, lengthen by 0.02 Å, and its bond to Li, of 1.97 Å, lengthens by 0.34 Å. The O moves 0.21 Å relative to those neighbours.", "At a charge of +1 it or the atoms near it can rearrange, but the best such structure that was found misses being stable by 0.23 eV where it comes nearest: it has 4 O at 1.87 to 1.94 Å, where Zn had 4 O at 1.98 Å, and lies 0.3 Å off the site, and 2 O atoms have moved 0.9 Å off their sites, and two O have formed a bond of 1.53 Å.", "These energies put the crystal 38 meV per atom above its competing phases of other formulas, so it is taken as level with them, which narrows the chemical potentials' range or fixes them.", "The following capture's numbers are only for information, and aren't settled, since the carrier is loosely trapped, and in GaN such a one's emission came out 0.8 eV too low. At a charge of 0 the defect can capture an electron from the conduction-band bottom, which frees 1.56 eV. The atoms then move, by 1.7 amu^½ Å in mass-weighted distance, and give 0.53 eV to phonons, so the emission peaks at 1.03 eV. Of that relaxation, 0.18 eV is the correction for the cell's size, mostly for the ions' polarisation beyond it. The motion and its forces are only those within the cell. By the forces that set off that motion, the phonons' mean energy is 49 meV, and so the Huang–Rhys factor is 11. That makes the band 0.38 eV wide at half its height in the cold, and 0.44 eV at 300 K. The two states' parabolas cross 0.49 eV up, which is the classical barrier to capture without light. Any error in HSE06's gap passes into these energies."]}, "run_times": {"this_property": ["Our DFT code, r²SCAN single point (10 atoms, 81 k-points): 4 s on 4 vCPUs (Intel Xeon 6975P-C).", "Our DFT code, HSE06 single point (10 atoms, 144 k-points): 15 min on 16 vCPUs (AMD EPYC).", "Our DFT code, r²SCAN single point with band energies (10 atoms, 243 k-points, bands at 4 k-points): 8 s on 4 vCPUs (AMD EPYC 9R45).", "Our DFT code, r²SCAN DFPT Γ-point phonons, permittivity and Born charges with their ground state (10 atoms, 288 k-points, 1,944-point k-mesh for the density and further k-points of its own for the field's response): 9.3 min on 4 vCPUs (Intel Xeon 6975P-C).", "pydefect, finite-size charge corrections, 12 runs: 2 to 4 s each on 4 vCPUs (AMD EPYC), summing to 29 s.", "Its runs, timed or not, include those on the perfect crystal, and any on an element, but not those behind its hull of competing phases."]}}